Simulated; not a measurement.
{"series": "Pt adatoms on Ir(111), with a pseudomorphic cap beneath them", "what_changes": "the cap", "about": "These values are gathered from the members' own records, and the series may have further members that aren't given here. A pair of members is compared in the methods that have both. The methods disagree on it if two put it in opposite orders, each by more than any stated margin, and it's otherwise too close to tell if one is within that margin. Signs are counted likewise. A percentage is null where the mean size is within the margin. Agreement between methods doesn't show that they're right.", "quantities": [{"quantity": "barrier for hopping, in the easiest direction, in eV", "methods_and_checks": [{"for": ["none"], "about": "Plane-wave PAW in the DFT code. Sites and paths were searched on a learned potential that was corrected to each member's first method, and were converged in every semilocal one, while any hybrid's values are single points. A barrier for hopping is the highest saddle on the lowest route that was found from the adatom's lowest site to a copy of it, less that site's energy. On flat faces, mostly of metals, r²SCAN+rVV10's barriers have a median error of 26% against 87 measurements, which misses our mark of 20%."}, {"for": ["1 Pt layer", "2 Pt layers"], "about": "Plane-wave PAW in the DFT code. Sites and paths were searched on a learned potential that was corrected to each member's first method, and were converged in every semilocal one, while any hybrid's values are single points. A barrier for hopping is the highest saddle on the lowest route that was found from the adatom's lowest site to a copy of it, less that site's energy. On flat faces, mostly of metals, r²SCAN+rVV10's barriers have a median error of 26% against 87 measurements, which misses our mark of 20%. No strained, capped, alloyed or partly covered metal was among them."}], "members": [{"member": "none", "r²SCAN+rVV10": 0.287, "PBEsol": 0.27, "RPBE": 0.247}, {"member": "1 Pt layer", "r²SCAN+rVV10": 0.269, "PBEsol": 0.259, "RPBE": 0.232}, {"member": "2 Pt layers", "r²SCAN+rVV10": 0.272, "PBEsol": 0.255, "RPBE": 0.234}], "agreement": {"margin": 0.02, "all methods": {"on_each_member's_sign": {"agree": 3, "disagree": 0}, "on_each_pair's_order": {"agree": 0, "disagree": 0, "too_close_to_tell": 3}}, "PBEsol against r²SCAN+rVV10": {"on_each_member's_sign": {"agree": 3, "disagree": 0}, "on_each_pair's_order": {"agree": 0, "disagree": 0, "too_close_to_tell": 3}, "mean_difference": -0.0147, "mean_absolute_difference_as_percent_of_the_mean_size": 5.3, "mean_absolute_difference_in_changes_between_members_as_percent_of_their_mean_size": null}, "RPBE against r²SCAN+rVV10": {"on_each_member's_sign": {"agree": 3, "disagree": 0}, "on_each_pair's_order": {"agree": 0, "disagree": 0, "too_close_to_tell": 3}, "mean_difference": -0.0383, "mean_absolute_difference_as_percent_of_the_mean_size": 13.9, "mean_absolute_difference_in_changes_between_members_as_percent_of_their_mean_size": null}}}, {"quantity": "adsorption energy, in eV", "methods_and_checks": ["Plane-wave PAW in the DFT code. Sites and paths were searched on a learned potential that was corrected to each member's first method, and were converged in every semilocal one, while any hybrid's values are single points. An adsorption energy is from the clean slab and the free atom, and is negative where the atom binds. Against 26 measured adsorption energies of metal atoms, nearly all on metals, r²SCAN+rVV10's median error is 26% (0.53 eV; always guessing the measured median gives 15%), and it binds too strongly in 21. That misses our mark of 10%."], "members": [{"member": "none", "r²SCAN+rVV10": -5.17, "PBEsol": -5.398, "RPBE": -4.222}, {"member": "1 Pt layer", "r²SCAN+rVV10": -4.501, "PBEsol": -4.744, "RPBE": -3.556}, {"member": "2 Pt layers", "r²SCAN+rVV10": -4.478, "PBEsol": -4.706, "RPBE": -3.533}], "agreement": {"margin": 0.02, "all methods": {"on_each_member's_sign": {"agree": 3, "disagree": 0}, "on_each_pair's_order": {"agree": 3, "disagree": 0}}, "PBEsol against r²SCAN+rVV10": {"on_each_member's_sign": {"agree": 3, "disagree": 0}, "on_each_pair's_order": {"agree": 3, "disagree": 0}, "mean_difference": -0.233, "mean_absolute_difference_as_percent_of_the_mean_size": 4.9, "mean_absolute_difference_in_changes_between_members_as_percent_of_their_mean_size": 2.2}, "RPBE against r²SCAN+rVV10": {"on_each_member's_sign": {"agree": 3, "disagree": 0}, "on_each_pair's_order": {"agree": 3, "disagree": 0}, "mean_difference": 0.946, "mean_absolute_difference_as_percent_of_the_mean_size": 20.1, "mean_absolute_difference_in_changes_between_members_as_percent_of_their_mean_size": 0.4}}}]}